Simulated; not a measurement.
{"formula": "C9H18Cl2N6OS", "space_group": "P-1", "property": "Bader charges", "method": {"name": "r²SCAN+rVV10, with Bader's analysis of the density", "program": "our DFT code", "known_error": "In our tests on over 100 crystals, our DFT code's and VASP's mean charges of an element differed by 0.01 e in the median, and by about 0.3 e at most, in perchlorates, where our DFT code's match a calculation with all the electrons."}, "notes": ["Sites are numbered by element in the order of the structure's list, and are given only where an element's atoms differ by 0.05 e or more.", "A Bader charge is not an oxidation state: in a salt it's usually smaller, and in an alloy it also counts how the atoms share the space.", "Our own script averages the atoms' charges, and gives any maximum of the density on a bond between two like atoms of a non-metal or metalloid to those atoms.", "The remaining notes are on the crystal's structure and ground state.", "In a crystal of molecules, the gap in r²SCAN+rVV10 was typically 35 to 45% narrower than by G₀W₀ in our tests."], "structure": {"cell": {"a": 7.553, "b": 10.212, "c": 10.552, "alpha": 69.71, "beta": 73.89, "gamma": 77.48}, "sites": [["C", "2i", 0.0114, 0.1683, 0.2503], ["C", "2i", 0.0287, 0.4195, 0.3877], ["C", "2i", 0.0383, 0.0789, 0.6205], ["C", "2i", 0.0858, 0.0255, 0.2906], ["C", "2i", 0.2422, 0.0426, 0.6171], ["C", "2i", 0.2407, 0.5067, 0.9476], ["C", "2i", 0.2771, 0.9944, 0.2385], ["C", "2i", 0.2836, 0.2372, 0.1125], ["C", "2i", 0.3877, 0.8534, 0.2668], ["H", "2i", 0.1147, 0.6018, 0.2533], ["H", "2i", 0.1337, 0.7991, 0.7077], ["H", "2i", 0.135, 0.4727, 0.9187], ["H", "2i", 0.1821, 0.4459, 0.6845], ["H", "2i", 0.1801, 0.5487, 0.0342], ["H", "2i", 0.1804, 0.8723, 0.0182], ["H", "2i", 0.1998, 0.0298, 0.9345], ["H", "2i", 0.2416, 0.6117, 0.5796], ["H", "2i", 0.23, 0.2691, 0.4628], ["H", "2i", 0.2747, 0.9476, 0.6986], ["H", "2i", 0.3207, 0.0278, 0.5177], ["H", "2i", 0.2899, 0.4712, 0.3264], ["H", "2i", 0.3128, 0.5844, 0.8592], ["H", "2i", 0.311, 0.7781, 0.2597], ["H", "2i", 0.2929, 0.1288, 0.6294], ["H", "2i", 0.4076, 0.8159, 0.3733], ["H", "2i", 0.4772, 0.1461, 0.8051], ["H", "2i", 0.5114, 0.0832, 0.1086], ["O", "2i", 0.2721, 0.938, 0.9696], ["N", "2i", 0.0331, 0.8013, 0.453], ["N", "2i", 0.0887, 0.291, 0.4678], ["N", "2i", 0.1061, 0.2721, 0.1641], ["N", "2i", 0.1483, 0.5414, 0.618], ["N", "2i", 0.1554, 0.5057, 0.3173], ["N", "2i", 0.3686, 0.1029, 0.1524], ["S", "2i", 0.4179, 0.3601, 0.9893], ["Cl", "2i", 0.0632, 0.2321, 0.8634], ["Cl", "2i", 0.4802, 0.6958, 0.6107]], "relaxed_in": "r²SCAN+rVV10", "starting_structure": "a measured one from the Crystallography Open Database"}, "values": {"mean_charges_e": {"C": 0.49, "H": 0.28, "O": -1.26, "N": -1.16, "S": 0.23, "Cl": -0.77}, "charges_of_unlike_sites_e": {"C1": 0.59, "C2": 1.83, "C3": 0.69, "C4": 0.03, "C5": -0.05, "C6": -0.15, "C7": 0.52, "C8": 0.98, "C9": -0.02, "H1": 0.49, "H2": 0.13, "H3": 0.1, "H4": 0.48, "H5": 0.08, "H6": 0.61, "H7": 0.61, "H8": 0.51, "H9": 0.49, "H10": 0.06, "H11": 0.05, "H12": 0.5, "H13": 0.11, "H14": 0.08, "H15": 0.06, "H16": 0.12, "H17": 0.05, "H18": 0.56, "N1": -0.77, "N2": -0.89, "N3": -1.27, "N4": -1.31, "N5": -1.33, "N6": -1.37}, "mean_basin_volumes_Å3": {"C": 8.4, "H": 4.4, "O": 19.4, "N": 14.4, "S": 26.2, "Cl": 34.5}}, "ground_state": {"method": "r²SCAN+rVV10", "program": "our DFT code", "energy_above_hull_meV_per_atom": 176, "magnetic_order": "none"}, "notes_on_the_results": {"notes": ["The remaining notes are on the crystal's structure and ground state.", "Its volume ends 6% smaller than in the measured structure from which it began. The calculation leaves out thermal and zero-point expansion."]}, "run_times": {"this_property": ["Our DFT code, r²SCAN+rVV10 single point with Bader charges (74 atoms, 60 k-points): 29 s on 16 vCPUs (AMD EPYC)."]}}